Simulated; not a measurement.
{"formula": "K4ScNp3O12", "space_group": "C2/m", "property": "relaxed structure and formation energy", "method": {"name": "r²SCAN+U (U = 1 eV on Np)", "program": "dft", "known_error": "On 18 oxides and halides of Np and Pu in our tests, each left out of the fit of its elements' energies, it missed measured formation enthalpies by 0.04 eV per atom on average, but, partly against estimated enthalpies, it put some halides 0.05 to 0.27 too low."}, "notes": ["A learned potential took the relaxation's first steps, and DFT finished it. No distortion of lower symmetry was looked for, except any that an order of spins or orbitals brings, so the crystal may be unstable against one.", "The values with spin–orbit coupling rest on a further run, with no atom moved and the spins started along c. All the others leave it out.", "The hull is built from a list of measured and predicted phases of these elements, in the same method. Most of those were relaxed by a learned potential and then loosely by DFT, which in a few left the potential's cell as it was.", "The energies of the metals with a U, and of O₂, F₂ and Cl₂, each have a shift that is fitted to measured formation enthalpies.", "A label such as K1 counts that element's sites, in the structure's order.", "The formation energy is relative to bcc K, hcp Sc (ferromagnetic in r²SCAN, unlike the real metal; the moments lower that metal by about 40 meV per Sc atom), Np's fitted energy and O₂'s fitted energy.", "Our list of phases has no other structure of this formula, so none was compared.", "The moments on neptunium are the spins alone, without the orbital moment, which opposes the spin and is usually as large or larger. The real moments on neptunium, and their order, may be quite different, or they may vanish.", "Neptunium has no stable isotope, so this crystal is radioactive.", "The formation energy isn't corrected for spin–orbit coupling.", "In our tests on NpO₂ and PuO₂, the gap in r²SCAN+U was 0.9 to 1.4 eV too narrow (against the measured gaps in McCleskey et al., J. Appl. Phys. 113, 013515, 2013).", "With spin–orbit coupling a gap in r²SCAN+U is usually too narrow, so it needn't be nearer the real one than the gap without.", "r²SCAN+U can choose the wrong magnetic order, or give one to a crystal that really has none.", "With a U, an order of the f orbitals can distort a crystal far more than it really does."], "caution": "Some of these results are doubtful; see the notes after them.", "values": {"formation_energy_eV_per_atom": -2.924, "energy_above_hull_meV_per_atom": 20, "band_gap_eV": 1.59, "density_g_per_cm3": 6.14, "volume_Å3_per_atom": 14.93, "magnetic_order": "ferrimagnetic", "kind_of_order_is_decided_in_this_method": false, "net_moment_μB_per_formula_unit": 2.0, "band_gap_with_spin_orbit_eV": 1.18, "dimensions_of_bonding": 3, "is_polar": false, "nearest_neighbours_Å": {"Np–O": 2.01, "Sc–O": 2.16, "K–O": 2.95}, "neighbours": {"K1 and K2": "12 O at 2.95 to 3.01 Å [KO₁₂ cuboctahedron]", "Sc": "6 O (2 at 2.16, 2 at 2.17 and 2 at 2.19 Å) [ScO₆ octahedron]", "Np1 and Np3": "6 O at 2.02 to 2.11 Å [NpO₆ octahedron]", "Np2": "6 O (2 at 2.01, 2 at 2.18 and 2 at 2.20 Å) [NpO₆ octahedron]", "O1, O3 and O4": "1 Np at 2.01 to 2.05 Å, 1 Sc at 2.16 to 2.19 Å and 4 K at 2.97 to 2.99 Å", "O2, O5 and O6": "2 Np at 2.02 to 2.20 Å (178 to 180° apart) and 4 K at 2.95 to 3.01 Å"}, "shortest_distances_of_other_pairs_Å": {"K–Sc": 3.64, "K–Np": 3.64}, "lowest_mixture_of_other_formulas": [{"formula": "K2NpO4", "space_group": "I4/mmm", "share_of_atoms": 0.525, "formation_energy_eV_per_atom": -2.67, "structure_is_from": "the Materials Project"}, {"formula": "K2Np2O7", "space_group": "Imma", "share_of_atoms": 0.275, "formation_energy_eV_per_atom": -2.816, "structure_is_from": "Alexandria"}, {"formula": "Sc2O3", "space_group": "Ia-3", "share_of_atoms": 0.125, "formation_energy_eV_per_atom": -3.946, "structure_is_from": "the Materials Project"}, {"formula": "NpO2", "space_group": "Fm-3m", "share_of_atoms": 0.075, "formation_energy_eV_per_atom": -3.662, "structure_is_from": "the Materials Project"}], "energy_above_that_mixture_meV_per_atom": 20}, "structure": {"cell": {"a": 11.88, "b": 8.432, "c": 8.41, "beta": 134.84}, "sites": [["K", "4e", 0.25, 0.25, 0], ["K", "4f", 0.25, 0.25, 0.5], ["Sc", "2a", 0, 0, 0], ["Np", "2b", 0, 0.5, 0], ["Np", "2c", 0, 0, 0.5], ["Np", "2d", 0, 0.5, 0.5], ["O", "4g", 0, 0.2575, 0], ["O", "4h", 0, 0.2608, 0.5], ["O", "4i", 0.0009, 0, 0.2616], ["O", "4i", 0.2569, 0, 0.2549], ["O", "4i", 0.2583, 0, 0.7637], ["O", "4i", 0.496, 0, 0.7472]], "relaxed_in": "r²SCAN+U (U = 1 eV on Np)", "before_relaxation": {"source": "a calculated one from the Alexandria database", "space_group": "Im-3m", "cell": {"a": 8.475}, "sites": [["K", "8c", 0.25, 0.25, 0.25], ["Sc", "2a", 0, 0, 0], ["Np", "6b", 0, 0.5, 0.5], ["O", "12d", 0.25, 0, 0.5], ["O", "12e", 0.2587, 0, 0]]}}, "notes_on_the_results": {"notes": ["The crystal's structure is within 0.1 Å of space group I4/mmm.", "The crystal's relaxation began in space group Im-3m with 20 atoms in the primitive cell, and didn't keep that symmetry.", "Through its 6 O, Sc shares corners with 6 Np. Through its 6 O, each Np shares corners with 2 Sc and 4 Np (Np–O–Np 178 to 180°). That count leaves out K.", "The magnetic order is undecided, since the lowest states are too close to rank with confidence.", "Occupations of the f shells' natural orbitals, out of 1 for each spin, with U = 1 eV on Np: Np3, majority 1.00, 0.38 × 2, 0.31, 0.17, 0.14, 0.13 and minority 0.29, 0.28, 0.21, 0.14, 0.13, 0.12, 0.00; Np2, majority 0.99, 0.98, 0.39, 0.22, 0.19, 0.09, 0.08 and minority 0.25, 0.16 × 2, 0.09, 0.08, 0.05, 0.00; Np1, majority 1.00, 0.38, 0.36, 0.32, 0.15, 0.14, 0.12 and minority 0.28, 0.27, 0.23, 0.15, 0.14, 0.12, 0.00. These 5f orbitals are found without spin–orbit coupling, which would mix them, so the real states are combinations of them.", "The electrons with a U may settle in several states, and this is the lowest that a search found in this cell. The orbitals with a U have less symmetry than the starting structure, and the atoms were free to follow.", "Whether the band gap is direct is left open, since the calculated cell is nearly 4 copies of a smaller one, whose bands it folds together."]}, "run_times": {"relaxation_and_ground_state": ["The learned potential PET-OMat, first guess at the structure, which DFT may not use (20 atoms): 9 s on 4 vCPUs (Intel Xeon).", "r²SCAN+U single point, 9 runs (20 atoms): from 32 s to 5.3 min (both of those: 32 k-points, spin-polarised) on 4 vCPUs (Intel Xeon), summing to 12 min.", "r²SCAN+U single point, 13 runs (spin-polarised): from 18 s (20 atoms, 3×3×3 k-mesh, light settings) to 48 s (40 atoms, 24 k-points, light settings) on 16 vCPUs, summing to 6.8 min.", "r²SCAN+U search for the lowest filling of the orbitals, 3 runs (20 atoms, 2×2×2 k-mesh, spin-polarised, light settings): 3.3 to 8.5 min each on 4 vCPUs (Intel Xeon), summing to 16 min.", "r²SCAN+U relaxation, 7 runs (spin-polarised): from 60 s (20 atoms, 5×5×5 k-mesh, 4 steps) to 20 min (20 atoms, 150 k-points, 11 steps) on 16 vCPUs, summing to 49 min.", "r²SCAN+U single point with band energies, 3 runs (20 atoms, spin-polarised): from 21 s (3×3×3 k-mesh, bands at 13 k-points) to 92 s (150 k-points, bands at 114 k-points) on 16 vCPUs (Intel Xeon), summing to 3.2 min.", "r²SCAN+U+SOC single point with band energies, 2 runs (20 atoms, 3×3×3 k-mesh): 2.4 min (bands at 13 k-points) and 31 min (with a search for the band edges over many further k-points) on 16 vCPUs (Intel Xeon).", "Together these used 27 vCPU-hours."]}}